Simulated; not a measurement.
{"material": "amorphous SiO₂/largely crystalline HfO₂ with an oxide layer of 50% Tc and 50% Yb", "family": "dipole layers between amorphous silica and largely crystalline hafnia", "design": {"dopant": "Tc", "codopant": "Yb", "share": 50}, "added_cations_1e14_per_cm2": {"Tc": 3.63, "Yb": 3.63}, "method": "Learned potentials made this structure. NEP89 quenched the two films, and PET-MAD relaxed them, and then, with every mass set to 25 u, melted the middle of the stack at 5000 K, held it at 3200 K for 4.5 ps, cooled it to 1400 K in 9 ps and then to 100 K, and relaxed it. r²SCAN in VASP at 420 eV (PAW, Γ point, dipole correction) then relaxed it for up to 12 steps, towards 0.12 eV/Å. Atoms tagged 0 stayed where the potentials put them, and those tagged 2 moved as one body. A threshold shift is the vacuum step of a blank, which is the same stack with a layer of HfO₂, less this stack's. The learned potential is poor for open 4f shells, so it melted Lu in place of Yb, and only the DFT relaxation tells the two apart. There Yb is trivalent, with its 4f electrons held in the core, so their levels are left out of the gap. In trials with Tc alone, no chain of bonds joined the silica to the hafnia in 8 of 11 cells. The shift of such a cell is that of two separate faces with the oxide between them, and not of a bonded gate stack. Our DFT code has no PAW file of Eu, Gd or Yb with 4f in the core, so VASP calculated these cells. The undoped ones are our DFT code's.", "check_against_measurements": "This method missed its check: for six elements, differences between mean shifts were 0.32 V off, where 0.25 was allowed and predicting no change gives 0.44. That supports a large change's direction, and not its size. The other quantities are unchecked. No measured shift was compared for Tc. No measured shift was compared for Yb.", "limits": "There is no silicon channel, gate metal or fixed charge, and the layer was put at the interface by hand. The potentials have no explicit long-range electrostatics. PET-MAD's energies favour large dipoles more than r²SCAN's do, so it probably exaggerates differences between layers. The slab's free faces can set its gap. The melt's height is fixed by an assumed volume for each oxide, which the added thickness mostly repeats.", "note": "This is one small glass. Its step scatters from glass to glass by 0.6 to 1.2 V, depending on the layer, so only the mean of many is a prediction. A state's shares are of its weight inside VASP's PAW spheres, and another division would give other shares.", "zero_of_the_shifts": "The blank only adds HfO₂ to HfO₂, which should shift nothing, yet its vacuum step lies 0.26 ± 0.05 V from that of the stack with no layer, for an unknown cause. So the zero of these shifts is unsure by about that much, and those from the blank were mostly more negative than the measured ones.", "r2SCAN": {"vacuum_step_hafnia_less_silica_eV": -2.238, "slab_gap_eV": 0.551, "highest_filled_state_shares": {"O": 0.93, "Si": 0.0, "Hf": 0.0, "Tc": 0.01, "Yb": 0.07}, "lowest_empty_state_shares": {"O": 0.35, "Si": 0.0, "Hf": 0.05, "Tc": 0.59, "Yb": 0.01}, "threshold_shift_V": -0.148, "largest_force_left_eV_per_angstrom": 0.324, "dopants": {"Tc": {"effective_coordination_number": 4.31, "oxygen_bond_angstrom": 1.764, "share_of_its_oxygens_on_Si": 0.15, "share_of_its_oxygens_on_Hf": 0.55}, "Yb": {"effective_coordination_number": 4.69, "oxygen_bond_angstrom": 2.155, "share_of_its_oxygens_on_Si": 0.42, "share_of_its_oxygens_on_Hf": 0.53}}, "Si_O_Si_bridges": 42, "oxygens_on_one_Si": 12, "O_O_bonds": 0}, "structure_from_the_learned_potentials": {"cell_angstrom": [10.5, 10.5, 31.0], "elements": "O Si Si Si O O O Si O O O Si Si O Si O Si Si Si O Si O O Si O O O Si Si O O O O O Si O O Si O O Si O O O O Si O O Si O O O O Si O Si O O O Si Si O O Si O O O O O O O O Hf O O Hf O O O O Hf O O Hf Hf O Hf O O O Hf O Hf O O O O O Hf O Hf O O O Hf O O Hf O O Hf Hf O O Hf O O O O Hf Hf O O O O Hf O Hf O O Hf O O O Hf O O O Hf O Hf O O Hf O O O O O O O Tc Yb O O O Tc O O O Yb Tc O Tc O O O Yb Yb O O O", "tags": "1110001111100100011011100101100111000101100000110010101100000111001000012121221112122112221111122121211122121111212222112211112222121122222211211111111111111111111111111111", "positions_angstrom": [[3.686, 2.274, 12.413], [5.988, 7.557, 17.235], [6.35, 7.447, 9.275], [1.159, 3.825, 6.081], [6.919, 7.622, 6.097], [6.469, 1.469, 6.318], [10.087, 4.084, 10.001], [8.913, 3.469, 10.965], [10.148, 10.19, 12.498], [7.814, 0.414, 11.292], [2.818, 6.843, 14.624], [8.874, 3.632, 6.407], [10.361, 4.846, 8.582], [4.611, 0.373, 13.984], [3.841, 4.795, 5.885], [1.033, 4.197, 7.668], [7.846, 0.888, 6.996], [7.187, 1.201, 9.985], [4.689, 10.016, 10.021], [4.77, 3.497, 5.486], [7.079, 5.75, 11.829], [10.034, 0.906, 10.156], [1.452, 8.186, 12.733], [8.081, 8.376, 6.981], [1.217, 0.791, 8.318], [8.328, 4.712, 11.811], [1.856, 8.238, 7.499], [1.883, 6.732, 13.314], [0.597, 10.412, 9.494], [8.982, 2.022, 6.7], [10.392, 9.069, 8.951], [7.88, 6.914, 12.83], [5.473, 8.585, 10.013], [8.991, 7.735, 15.216], [2.26, 1.358, 7.215], [3.602, 4.779, 7.484], [3.718, 9.927, 8.709], [9.359, 0.803, 11.625], [2.317, 4.683, 5.293], [7.663, 2.761, 10.174], [3.689, 0.711, 12.725], [7.567, 8.204, 8.54], [1.594, 2.268, 6.067], [10.159, 4.002, 5.455], [4.715, 6.122, 5.564], [6.066, 3.047, 6.369], [5.042, 7.712, 15.914], [5.622, 0.851, 9.888], [0.318, 7.854, 7.974], [0.245, 6.421, 8.748], [1.54, 9.883, 10.696], [8.157, 9.908, 6.44], [2.426, 5.638, 12.333], [4.162, 3.597, 8.427], [9.442, 2.377, 12.078], [3.553, 6.966, 16.078], [7.372, 3.883, 5.845], [3.384, 2.216, 8.028], [7.768, 0.681, 8.581], [3.17, 9.232, 7.332], [5.41, 7.195, 6.573], [4.054, 4.013, 9.938], [5.75, 5.209, 12.448], [1.228, 9.726, 12.287], [5.585, 6.609, 8.088], [2.811, 0.039, 6.439], [4.032, 10.204, 11.464], [9.612, 7.793, 6.854], [8.996, 4.578, 7.729], [4.389, 8.449, 6.641], [5.712, 3.369, 7.941], [5.678, 10.246, 16.674], [4.023, 0.034, 25.278], [2.123, 4.073, 19.747], [5.495, 0.035, 23.894], [5.396, 8.182, 20.436], [2.73, 8.792, 25.651], [8.015, 7.033, 23.699], [9.608, 5.113, 18.56], [6.438, 9.884, 19.781], [8.87, 3.162, 18.519], [8.019, 3.534, 23.7], [10.085, 8.158, 17.888], [4.023, 3.534, 25.281], [6.607, 5.287, 24.185], [4.328, 8.836, 22.118], [3.035, 10.302, 21.493], [5.49, 7.036, 23.891], [10.424, 1.784, 25.702], [10.424, 8.786, 25.704], [5.944, 4.4, 16.702], [7.055, 8.737, 21.996], [8.416, 3.605, 21.702], [6.69, 1.895, 21.958], [9.581, 5.237, 21.891], [2.77, 0.035, 23.693], [5.171, 8.783, 25.707], [1.588, 8.84, 22.099], [9.275, 3.534, 25.282], [7.188, 7.109, 19.95], [1.357, 5.289, 24.18], [1.427, 1.766, 21.891], [7.179, 8.624, 17.661], [4.602, 4.007, 20.907], [1.36, 1.786, 24.178], [0.239, 7.038, 23.889], [7.476, 3.799, 19.942], [6.61, 1.784, 24.187], [3.38, 8.977, 19.946], [7.631, 3.441, 17.104], [8.206, 6.828, 21.646], [0.411, 5.285, 20.284], [5.495, 3.536, 23.894], [7.046, 5.255, 22.127], [1.359, 8.787, 24.177], [0.244, 0.036, 23.888], [10.422, 5.286, 25.704], [5.168, 5.286, 25.707], [9.719, 7.067, 20.285], [2.874, 3.365, 21.456], [9.273, 7.035, 25.281], [8.021, 0.028, 23.701], [1.796, 5.313, 22.019], [1.85, 6.728, 19.771], [9.228, 1.615, 21.917], [7.691, 0.169, 21.407], [2.768, 3.537, 23.697], [9.278, 0.032, 25.28], [7.982, 5.287, 25.655], [7.984, 1.787, 25.656], [8.699, 7.013, 18.474], [2.728, 5.291, 25.65], [8.159, 0.612, 17.256], [5.44, 1.391, 18.269], [6.609, 8.785, 24.184], [2.764, 7.044, 23.695], [0.243, 3.537, 23.889], [2.732, 1.788, 25.65], [4.02, 7.037, 25.279], [5.172, 1.784, 25.707], [2.737, 7.248, 21.6], [10.108, 3.275, 20.414], [7.982, 8.784, 25.657], [5.72, 2.587, 19.99], [0.011, 0.835, 15.05], [9.563, 10.071, 20.806], [0.05, 2.765, 17.005], [1.408, 0.05, 20.125], [2.565, 7.737, 17.057], [5.006, 7.394, 18.514], [7.589, 1.402, 19.517], [9.057, 6.481, 14.129], [4.577, 1.368, 15.719], [5.163, 3.883, 18.435], [3.962, 1.555, 20.93], [10.11, 1.372, 18.964], [0.028, 1.123, 20.601], [4.413, 6.494, 20.872], [5.375, 3.18, 15.354], [6.987, 6.251, 17.09], [1.528, 8.62, 18.567], [6.764, 0.086, 18.015], [8.473, 5.122, 14.896], [0.936, 1.448, 16.293], [0.28, 6.199, 13.752], [4.014, 5.526, 16.739], [6.933, 6.442, 10.386], [3.801, 5.445, 19.054], [3.948, 4.24, 11.932], [1.319, 0.174, 17.384], [2.464, 2.011, 15.707], [2.151, 0.222, 13.125]]}, "structure_after_r2SCAN": {"cell_angstrom": [10.5, 10.5, 31.0], "elements": "O Si Si Si O O O Si O O O Si Si O Si O Si Si Si O Si O O Si O O O Si Si O O O O O Si O O Si O O Si O O O O Si O O Si O O O O Si O Si O O O Si Si O O Si O O O O O O O O Hf O O Hf O O O O Hf O O Hf Hf O Hf O O O Hf O Hf O O O O O Hf O Hf O O O Hf O O Hf O O Hf Hf O O Hf O O O O Hf Hf O O O O Hf O Hf O O Hf O O O Hf O O O Hf O Hf O O Hf O O O O O O O Tc Yb O O O Tc O O O Yb Tc O Tc O O O Yb Yb O O O", "tags": "1110001111100100011011100101100111000101100000110010101100000111001000012121221112122112221111122121211122121111212222112211112222121122222211211111111111111111111111111111", "positions_angstrom": [[3.279, 2.213, 12.388], [4.757, 7.795, 17.65], [6.33, 7.467, 9.268], [1.159, 3.825, 6.081], [6.919, 7.622, 6.097], [6.469, 1.469, 6.318], [10.056, 4.152, 10.032], [8.857, 3.536, 10.958], [10.084, 10.308, 12.546], [7.778, 0.482, 11.287], [1.989, 6.896, 14.811], [8.874, 3.632, 6.407], [10.361, 4.846, 8.582], [4.458, 0.579, 14.028], [3.841, 4.795, 5.885], [1.033, 4.197, 7.668], [7.846, 0.888, 6.996], [7.164, 1.243, 9.959], [4.689, 10.04, 10.009], [4.77, 3.497, 5.486], [6.868, 5.672, 11.812], [10.008, 0.933, 10.155], [1.071, 8.104, 12.636], [8.081, 8.376, 6.981], [1.217, 0.791, 8.318], [8.2, 4.742, 11.823], [1.856, 8.238, 7.499], [1.437, 6.686, 13.312], [0.566, 10.433, 9.491], [8.982, 2.022, 6.7], [10.392, 9.069, 8.951], [7.473, 6.828, 12.959], [5.484, 8.622, 10.014], [8.799, 7.712, 15.213], [2.26, 1.358, 7.215], [3.602, 4.779, 7.484], [3.718, 9.927, 8.709], [9.317, 0.886, 11.619], [2.317, 4.683, 5.293], [7.64, 2.805, 10.141], [3.563, 0.667, 12.7], [7.567, 8.204, 8.54], [1.594, 2.268, 6.067], [10.159, 4.002, 5.455], [4.715, 6.122, 5.564], [6.066, 3.047, 6.369], [3.875, 7.993, 16.3], [5.596, 0.892, 9.882], [0.318, 7.854, 7.974], [0.245, 6.421, 8.748], [1.486, 9.929, 10.736], [8.157, 9.908, 6.44], [2.22, 5.637, 12.452], [4.162, 3.597, 8.427], [9.41, 2.456, 12.063], [2.424, 7.176, 16.347], [7.372, 3.883, 5.845], [3.384, 2.216, 8.028], [7.768, 0.681, 8.581], [3.17, 9.232, 7.332], [5.41, 7.195, 6.573], [4.013, 4.001, 9.943], [5.554, 5.048, 12.387], [1.085, 9.685, 12.294], [5.585, 6.609, 8.088], [2.811, 0.039, 6.439], [4.023, 10.212, 11.462], [9.612, 7.793, 6.854], [8.996, 4.578, 7.729], [4.389, 8.449, 6.641], [5.712, 3.369, 7.941], [4.21, 10.565, 17.073], [2.672, 0.291, 25.588], [0.818, 4.301, 20.096], [4.145, 0.292, 24.204], [4.09, 8.401, 20.816], [1.38, 9.049, 25.961], [6.665, 7.29, 24.009], [8.336, 5.317, 18.913], [5.019, 10.142, 20.178], [7.597, 3.398, 18.819], [6.668, 3.791, 24.01], [8.833, 8.31, 18.188], [2.673, 3.792, 25.591], [5.257, 5.544, 24.495], [2.995, 9.115, 22.442], [1.703, 10.564, 21.857], [4.14, 7.293, 24.201], [9.074, 2.041, 26.012], [9.073, 9.043, 26.014], [4.664, 4.612, 17.083], [5.736, 8.982, 22.325], [7.131, 3.839, 22.045], [5.361, 2.131, 22.284], [8.278, 5.446, 22.168], [1.419, 0.293, 24.003], [3.82, 9.04, 26.016], [0.232, 9.124, 22.408], [7.924, 3.791, 25.592], [5.889, 7.361, 20.308], [0.006, 5.546, 24.489], [0.091, 2.02, 22.269], [5.895, 8.916, 18.059], [3.248, 4.273, 21.262], [0.01, 2.044, 24.488], [-1.111, 7.295, 24.198], [6.232, 3.968, 20.27], [5.26, 2.042, 24.496], [1.967, 9.181, 20.314], [6.41, 3.735, 17.401], [6.907, 7.048, 21.981], [-0.865, 5.514, 20.595], [4.144, 3.793, 24.204], [5.748, 5.488, 22.434], [0.009, 9.044, 24.487], [-1.106, 0.293, 24.198], [9.071, 5.543, 26.014], [3.818, 5.543, 26.017], [8.426, 7.299, 20.626], [1.537, 3.603, 21.818], [7.922, 7.292, 25.591], [6.671, 0.286, 24.011], [0.449, 5.58, 22.329], [0.55, 6.938, 20.04], [7.882, 1.854, 22.23], [6.355, 0.411, 21.74], [1.417, 3.794, 24.007], [7.927, 0.29, 25.59], [6.631, 5.544, 25.965], [6.634, 2.044, 25.966], [7.432, 7.237, 18.832], [1.377, 5.548, 25.96], [6.647, 0.95, 17.554], [4.051, 1.667, 18.756], [5.258, 9.042, 24.494], [1.413, 7.302, 24.005], [-1.108, 3.794, 24.199], [1.381, 2.045, 25.96], [2.67, 7.294, 25.589], [3.821, 2.042, 26.017], [1.378, 7.535, 21.896], [8.854, 3.427, 20.736], [6.631, 9.042, 25.967], [4.396, 2.854, 20.396], [-1.208, 1.004, 15.251], [8.253, 10.337, 21.108], [-1.083, 2.902, 17.258], [0.16, 0.49, 20.407], [1.301, 7.963, 17.159], [3.713, 7.658, 18.892], [6.236, 1.573, 19.866], [8.708, 6.413, 14.187], [3.484, 1.485, 15.564], [3.947, 4.154, 18.838], [2.635, 1.819, 21.34], [8.712, 1.571, 19.243], [-1.304, 1.362, 20.879], [3.059, 6.754, 21.238], [4.087, 3.401, 15.73], [5.74, 6.481, 17.488], [0.313, 8.78, 18.739], [5.318, 0.363, 18.404], [8.189, 5.101, 15.068], [-0.278, 1.561, 16.512], [-0.164, 6.056, 13.562], [2.84, 5.788, 17.132], [6.811, 6.44, 10.412], [2.52, 5.649, 19.438], [3.68, 4.182, 11.922], [-0.031, 0.284, 17.631], [1.309, 1.969, 15.92], [2.129, -0.025, 13.227]]}, "run_times": ["melt and quench of 2 cells with the learned potential PET-MAD, 64 runs (172 atoms): 3,918 to 6,129 s each on 4 vCPUs (AMD EPYC).", "r²SCAN relaxation in VASP, 125 runs (172 atoms): 1,512 to 23,569 s each on 16 vCPUs (AMD EPYC, Intel Xeon).", "HSE06 single point in VASP, 4 runs (172 atoms): 1,584 to 2,868 s each on 16 vCPUs (AMD EPYC).", "r²SCAN relaxation in VASP, with no result as it passed its time limit, 2 runs: 24,004 s each on 16 vCPUs (AMD EPYC)."]}